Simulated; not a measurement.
{"material": "amorphous Ge₄₁As₂₁Te₂₂Se₁₆", "family": "infrared chalcogenide glasses", "design": {"base": "Ge", "second": "Se", "second_percent": 16, "third": "Te", "third_percent": 22, "fourth": "As", "fourth_percent": 21}, "nominal_atomic_percent": {"As": 21.0, "Ge": 41.0, "Se": 16.0, "Te": 22.0}, "method": "One cell of this glass, which learned potentials quenched from the melt and DFT then relaxed. One cell's values scatter about the glass's. The melts were cooled under a load, which was chosen to bring six trial glasses near their measured densities. So fast a quench leaves more disorder than a real glass has, and the composition may really crystallise or unmix. VASP then calculated the cells in r²SCAN+rVV10 at one k-point, without spin. A cell counts as relaxed if no force is over 0.15 eV/Å. A learned potential proposes how the ions follow a strain or a field, and directions in which it slides are pinned. That can leave one cell's modulus a fifth too high. The moduli are Voigt's averages, an upper bound. Neighbours are counted within 0.4 Å of the sum of their covalent radii but not across four-membered rings, and their means are over the atoms. The mean bond length averages each kind of bond's median. The formation energy is from the elements' crystals and molecules, whose runs had their own cutoff and k-meshes, with no correction. The electrons' responses are plain r²SCAN's. The spectrum is of independent electrons on a finer mesh, with the empty bands raised by HSE06's shift. Tauc's line is fitted where α is 100,000 to 400,000 per cm. The index is at 1550 nm, from that spectrum alone. The index leaves out the defects' absorption, below the Tauc gap or under 0.25 eV in r²SCAN. A nearly gapless cell's index can be a fifth from the others'.", "check_against_measurements": {"summary": "Against measurements on chalcogenide films and glasses, this method's mean error, and its root-mean-square error in a change, were: density 3% low and 4% (32 cases, and 1 with no value); Young's modulus 14% low and 20% (32 cases); index 7% high and 11% (18 cases); dielectric constant κ 4% high and 24% (8 cases, and 2 with no value); Tauc gap 22% low and 29% (27 cases). Over amorphous materials of all sorts, they were 1% high and 2% for 50 bond lengths, and 1% high and 13% for 53 coordination numbers. Between like materials the Tauc gap did no better than predicting no change. There were too few cases to judge dielectric constant κ. No formation energy or thermal conductivity was compared.", "properties": {"density": {"bar": "met", "least_change_taken_as_resolved": "10%"}, "Young's modulus": {"bar": "missed, with an error in a change of 20%, against a bar of 13% and 44% for predicting no change", "least_change_taken_as_resolved": "22%"}, "refractive index": {"bar": "missed, with an error in a change of 11%, against a bar of 3.5% and 22% for predicting no change", "least_change_taken_as_resolved": "13%"}, "mean bond length": {"bar": "missed, with an error in a change of 2.7% among films, against a bar of 2% and 22% for predicting no change", "least_change_taken_as_resolved": "4%"}, "mean coordination number": {"bar": "missed, with an error in a change of 13% (15% among films), against a bar of 10% and 69% for predicting no change", "least_change_taken_as_resolved": "17%"}}, "failed": {"Tauc gap, between like materials": "an error in a change of 29%, against a bar of 9% and 24% for predicting no change"}}, "atoms_in_the_cell": {"As": 22, "Ge": 42, "Se": 16, "Te": 22}, "density_g_per_cm3": 5.206, "youngs_modulus_gpa": 33.392, "mean_coordination": 3.039, "mean_bond_length_angstrom": 2.564, "formation_energy_ev_per_atom": 0.023, "refractive_index": 4.389, "tauc_gap_ev": 0.424, "bulk_modulus_gpa": 26.379, "shear_modulus_gpa": 12.952, "hse06_gap_between_levels_at_gamma_ev": 0.632, "failures": ["It gave no response to a field. Its gap in r²SCAN is under 0.25 eV, which is too narrow for a finite field."], "structure_from_the_learned_potential": {"cubic_cell_side_angstrom": 14.088, "positions_angstrom": {"As": [[10.001, 7.576, 1.399], [1.354, 5.381, 13.785], [13.223, 10.262, 6.314], [11.683, 9.185, 0.627], [1.852, 1.291, 6.228], [13.722, 6.285, 5.566], [13.68, 1.898, 13.671], [7.093, 1.651, 2.102], [1.486, 10.94, 13.619], [4.138, 7.839, 0.32], [8.839, 5.136, 3.109], [13.743, 0.548, 5.435], [1.964, 3.484, 5.024], [13.682, 3.307, 8.383], [13.458, 10.649, 12.223], [11.269, 1.966, 3.053], [11.8, 9.919, 3.015], [13.622, 0.002, 9.945], [0.269, 11.745, 10.174], [8.578, 11.771, 1.468], [12.376, 0.564, 12.017], [4.5, 11.172, 11.086]], "Ge": [[9.4, 7.268, 9.077], [0.046, 2.44, 3.551], [2.242, 3.529, 10.418], [8.938, 2.706, 3.241], [9.062, 5.122, 5.984], [6.079, 12.677, 2.937], [12.135, 5.027, 9.232], [12.382, 8.035, 6.737], [2.318, 8.712, 12.984], [6.469, 3.554, 0.622], [11.245, 11.423, 7.296], [0.295, 3.776, 12.159], [4.709, 11.8, 8.74], [2.603, 1.157, 9.595], [7.596, 9.388, 1.117], [5.911, 2.505, 4.238], [0.825, 6.627, 3.358], [10.542, 13.796, 2.163], [4.273, 10.727, 3.405], [10.119, 1.506, 11.261], [10.126, 5.138, 0.921], [8.186, 7.954, 12.635], [12.47, 2.294, 6.529], [3.784, 10.21, 5.842], [6.635, 4.413, 10.736], [10.194, 11.054, 13.904], [2.263, 12.087, 11.599], [4.581, 2.476, 13.436], [3.237, 8.47, 2.538], [5.115, 1.264, 9.692], [0.956, 4.665, 6.896], [2.46, 13.343, 1.062], [1.016, 9.774, 8.126], [4.983, 7.609, 8.071], [11.43, 7.478, 3.441], [9.496, 10.693, 3.473], [10.7, 10.112, 10.755], [11.467, 2.846, 0.718], [11.498, 13.426, 8.838], [2.921, 0.238, 4.277], [4.691, 4.038, 6.262], [12.141, 12.476, 13.236]], "Se": [[12.219, 4.662, 11.585], [12.839, 7.358, 8.981], [3.15, 6.238, 3.584], [0.497, 7.238, 12.572], [9.759, 13.26, 10.457], [9.568, 10.24, 8.55], [8.092, 2.295, 5.421], [0.832, 8.843, 2.535], [6.164, 13.605, 8.417], [8.609, 10.56, 12.127], [2.135, 12.169, 3.418], [4.929, 13.545, 0.952], [10.394, 7.612, 11.421], [5.188, 0.021, 4.906], [2.425, 8.339, 6.419], [9.811, 4.739, 8.765]], "Te": [[2.644, 5.505, 8.652], [8.355, 4.639, 13.157], [13.038, 13.019, 1.515], [2.449, 12.063, 7.303], [3.323, 8.9, 10.543], [7.369, 9.132, 3.799], [11.934, 4.374, 4.87], [4.148, 4.723, 11.901], [6.474, 1.303, 11.907], [6.301, 6.224, 6.048], [9.838, 12.549, 5.322], [2.471, 1.798, 2.226], [5.155, 10.243, 0.246], [6.31, 5.401, 2.488], [6.85, 7.15, 10.142], [9.957, 7.846, 5.754], [9.604, 1.1, 13.958], [2.332, 0.504, 12.237], [13.71, 5.03, 1.666], [6.076, 10.072, 7.256], [10.357, 1.324, 7.634], [6.324, 3.164, 8.315]]}}, "structure_relaxed_by_dft": {"cubic_cell_side_angstrom": 14.09, "positions_angstrom": {"As": [[9.929, 7.692, 1.389], [1.324, 5.393, 13.915], [13.114, 10.234, 6.342], [11.659, 9.301, 0.671], [2.01, 1.262, 6.329], [13.756, 6.27, 5.638], [13.728, 1.793, 13.647], [7.489, 1.587, 1.885], [1.34, 10.887, 13.616], [4.141, 7.907, 0.249], [8.96, 5.149, 3.07], [13.876, 0.687, 5.381], [2.211, 3.56, 5.337], [13.686, 3.235, 8.489], [13.373, 10.581, 12.134], [11.502, 1.909, 3.001], [11.741, 10.036, 3.031], [13.641, 14.025, 9.82], [0.306, 11.679, 10.144], [8.396, 11.831, 1.508], [12.424, 0.556, 11.905], [4.516, 11.224, 11.106]], "Ge": [[9.508, 7.223, 9.181], [0.097, 2.63, 3.644], [2.309, 3.641, 10.597], [9.154, 2.715, 3.219], [8.87, 5.066, 5.967], [6.07, 12.583, 2.943], [12.115, 4.96, 9.302], [12.27, 7.988, 6.743], [2.249, 8.692, 12.978], [6.732, 3.505, 0.497], [11.144, 11.403, 7.254], [0.355, 3.752, 12.262], [4.671, 11.829, 8.727], [2.582, 1.276, 9.683], [7.377, 9.473, 1.136], [5.982, 2.377, 3.913], [0.813, 6.566, 3.366], [10.672, 13.807, 2.095], [4.284, 10.723, 3.344], [10.143, 1.521, 11.098], [10.232, 5.249, 0.814], [8.216, 7.871, 12.643], [12.53, 2.333, 6.56], [3.805, 10.177, 5.834], [6.604, 4.661, 10.809], [10.116, 11.127, 13.958], [2.249, 12.08, 11.664], [4.724, 2.407, 13.55], [3.258, 8.366, 2.533], [5.102, 1.317, 9.718], [0.988, 4.701, 7.119], [2.441, 13.4, 1.135], [0.888, 9.826, 8.209], [4.735, 7.494, 7.909], [11.394, 7.551, 3.43], [9.392, 10.751, 3.483], [10.688, 10.096, 10.737], [11.605, 2.865, 0.687], [11.477, 13.352, 8.794], [3.0, 0.247, 4.295], [4.796, 3.673, 5.939], [12.092, 12.466, 13.13]], "Se": [[12.271, 4.585, 11.647], [12.692, 7.344, 9.011], [3.118, 6.023, 3.33], [0.468, 7.175, 12.559], [9.729, 13.249, 10.424], [9.5, 10.21, 8.535], [8.061, 2.301, 5.317], [0.858, 8.825, 2.632], [6.073, 13.68, 8.333], [8.609, 10.514, 12.141], [2.131, 12.193, 3.493], [4.959, 13.535, 0.986], [10.476, 7.615, 11.512], [5.312, 0.001, 4.828], [2.611, 8.185, 6.427], [9.79, 4.677, 8.901]], "Te": [[2.326, 5.79, 9.034], [8.569, 4.578, 12.928], [13.146, 12.946, 1.374], [2.352, 12.012, 7.313], [3.359, 8.944, 10.565], [7.289, 9.118, 3.842], [11.917, 4.498, 5.041], [4.195, 4.776, 12.135], [6.474, 1.124, 11.913], [6.103, 6.065, 5.852], [9.711, 12.601, 5.347], [2.466, 1.867, 2.273], [4.882, 10.432, 0.317], [6.467, 5.378, 2.303], [6.867, 7.283, 10.193], [9.848, 7.806, 5.724], [9.76, 1.099, 13.869], [2.375, 0.501, 12.304], [13.47, 5.202, 1.627], [6.05, 10.042, 7.326], [10.395, 1.281, 7.562], [6.075, 3.388, 8.398]]}}, "run_times": ["melt and quench on a learned NEP in LAMMPS, and an anneal on PET-MAD-S 1.6, 6 runs (98 to 102 atoms): 881 to 931 s each on 4 vCPUs (Intel Xeon).", "r²SCAN+rVV10 relaxation in VASP, 6 runs (98 to 102 atoms): 611 to 995 s each on 16 vCPUs (AMD EPYC, Intel Xeon).", "r²SCAN response to a field in VASP, 3 runs (98 to 102 atoms): 2,095 to 3,374 s each on 16 vCPUs (AMD EPYC).", "r²SCAN+rVV10 force constants in VASP, 3 runs (98 to 102 atoms): 565 to 626 s each on 16 vCPUs (AMD EPYC).", "r²SCAN+rVV10 elastic constants in VASP, 6 runs (98 to 102 atoms): 564 to 1,368 s each on 16 vCPUs (AMD EPYC, Intel Xeon).", "HSE06 levels in VASP, 4 runs (98 to 102 atoms): 124 to 170 s each on 16 vCPUs (AMD EPYC, Intel Xeon).", "r²SCAN optical spectrum in VASP, 4 runs (98 to 102 atoms): 361 to 658 s each on 16 vCPUs (AMD EPYC, Intel Xeon).", "r²SCAN response to a field in VASP, with no result: 66 s on 16 vCPUs (Intel Xeon)."]}